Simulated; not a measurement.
{"formula": "MgMoTeO6", "space_group": "P2_12_12", "property": "one free layer's structure and bands, and the energy to peel it off the crystal", "method": {"name": "r²SCAN+rVV10, with HSE06 for the gap that is marked so", "program": "dft", "known_error": "In our tests its exfoliation energies lay within the wide scatter of measurements for three crystals and 35% under the one measurement for a fourth, the gaps of 11 monolayers were on average a fifth narrower than tunnelling spectra give on a substrate (which itself narrows them), and the ionisation energies of three dichalcogenides were within 0.15 eV of the usual values on a substrate, so that with the narrow gaps their affinities came out 0.4 to 0.6 eV too large, while wide-gap BN's ionisation energy was 1.5 eV too small. Those tests were all without HSE06."}, "notes": ["X lies along the layer's a, and Y along its b.", "The layer's other figures leave out spin–orbit coupling.", "The shortest contact between the crystal's layers is O–O.", "The layer was relaxed with about 14 Å of vacuum between its images, keeping its symmetry, and wasn't tested for distortions or unstable vibrations. Its cell is converged to about 0.3% by its stress, with any steps made between relaxations in fixed cells.", "The space group and the ground state are the bulk crystal's, as are the sizes of the errors in the later notes, though their warnings about the method hold for the layer too.", "The remaining notes are on the crystal's structure and ground state.", "In a wide-gap oxide of Ti, V, Nb, Ta, Mo or W, the gap in r²SCAN+rVV10 is typically 0 to 15% below the measured edge of absorption, by our tests."], "caution": "Some of these results are doubtful; see the notes after them.", "structure": {"free_layer": {"layer_group_in_its_standard_setting": "p2_12_12", "cell": {"a": 4.988, "b": 5.275, "gamma": 90.0}, "columns": ["element", "x", "y", "height_Å"], "atoms": [["Mg", 0.5, 0.5, -0.292], ["Mg", 0.0, 0.0, 0.292], ["Mo", 0.0, 0.5, -2.756], ["Mo", 0.5, 0.0, 2.756], ["Te", 0.5, 0.0, -2.168], ["Te", 0.0, 0.5, 2.168], ["O", 0.1505, 0.2841, -3.777], ["O", 0.8495, 0.7159, -3.777], ["O", 0.2684, 0.6735, -1.84], ["O", 0.7316, 0.3265, -1.84], ["O", 0.2757, 0.1699, -0.933], ["O", 0.7243, 0.8301, -0.933], ["O", 0.2243, 0.6699, 0.933], ["O", 0.7757, 0.3301, 0.933], ["O", 0.2316, 0.1735, 1.84], ["O", 0.7684, 0.8265, 1.84], ["O", 0.3495, 0.7841, 3.777], ["O", 0.6505, 0.2159, 3.777]], "relaxed_in": "r²SCAN+rVV10"}, "bulk_crystal": {"cell": {"a": 5.019, "b": 5.255, "c": 8.816}, "sites": [["Mg", "2a", 0, 0, 0.0317], ["Mo", "2b", 0, 0.5, 0.6889], ["Te", "2b", 0, 0.5, 0.2465], ["O", "4c", 0.1492, 0.2831, 0.5721], ["O", "4c", 0.2233, 0.671, 0.1065], ["O", "4c", 0.2346, 0.1733, 0.2067]], "relaxed_in": "r²SCAN+rVV10", "starting_structure": "a measured one from the Crystallography Open Database"}}, "values": {"exfoliation_energy_meV_per_Å2": 32.3, "exfoliation_energy_meV_per_atom": 47, "layer_band_gap_eV": 3.45, "layer_gap_is_direct": false, "layer_least_direct_gap_eV": 3.6, "layer_valence_top_at": "S", "layer_conduction_bottom_at": "X", "layer_band_gap_hse06_eV": 4.32, "layer_band_gap_with_spin_orbit_eV": 3.44, "layer_ionisation_energy_eV": 8.2, "layer_electron_affinity_eV": 4.75, "layer_magnetic_order": "none", "layer_thickness_between_outermost_nuclei_Å": 7.55, "layer_strain_when_freed_percent": {"least": -0.6, "greatest": 0.4}, "layer_spacing_in_the_crystal_Å": 8.82, "shortest_contact_between_layers_Å": 2.83}, "ground_state": {"method": "r²SCAN+rVV10", "program": "dft", "energy_above_hull_meV_per_atom": 11, "magnetic_order": "none"}, "notes_on_the_results": {"notes": ["Where the edges lie is less sure than the gap, since other valleys may come close.", "In HSE06, by the DFT code, at the same positions and without spin–orbit coupling, the layer's gap is 4.32 eV, indirect by 0.17 eV. The crystal's gap in HSE06 is 4.19 eV.", "In the DFT code's r²SCAN+rVV10, the layer's gap is 3.44 eV with spin–orbit coupling and 3.45 eV without."]}, "run_times": {"this_property": ["r²SCAN+rVV10 single point, 6 runs (18 atoms): from 20 s (75 k-points) to 2.4 min (25 k-points, cell with vacuum) on 4 vCPUs, summing to 6.0 min.", "r²SCAN+rVV10 relaxation in a fixed cell, 4 runs (18 atoms, 25 k-points, cell with vacuum, 5 steps): 41 s to 1.9 min each on 16 vCPUs, summing to 5.0 min.", "r²SCAN+rVV10 single point with band energies, 6 runs (18 atoms, cell with vacuum): from 20 s (25 k-points, bands at 10 k-points) to 52 s (25 k-points, bands at 64 k-points) on 16 vCPUs, summing to 3.6 min.", "HSE06 single point with band energies, 2 runs (18 atoms, bands at 6 k-points): 59 s (24 k-points) and 1.8 min (12 k-points, cell with vacuum) on 16 vCPUs (AMD EPYC).", "r²SCAN+rVV10+SOC single point with band energies (18 atoms, 18 k-points, bands at 14 k-points, cell with vacuum): 2.7 min on 16 vCPUs (Intel Xeon).", "Together these used 4.2 vCPU-hours."]}}